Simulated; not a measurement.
{"subject": "Segregation of Ta in place of Co to the coincidence interface of Si-terminated CoSi2(111) with β-Si3N4(0001)", "series": ["Guests in place of Co at the coincidence interface of Si-terminated CoSi2(111) with β-Si3N4(0001), in which the guest changes", "Ta in place of Co at the interfaces of CoSi2 (fluorite), in which the other material or the faces that meet changes"], "method": "Plane-wave PAW r²SCAN, at a cutoff of 510 eV, with no spin–orbit coupling, zero-point energy or entropy. The periodic cell has 116 sites and one guest for every 0.49 nm² of the interface, 7.5 Å from its images. Its size is fixed, and its second interface, whose atoms are held, is 15.3 Å away across the CoSi2. The learned potential PET-MAD proposed forms at the interface from 24 starts. r²SCAN relaxed 3 of those forms, mostly the likeliest to be lowest. The perfect crystal, in a cell of 96 sites, was searched likewise. Throughout, the perfect crystal included, the guest replaces one Co atom. It may prefer another sort of site, which isn't compared here. A guest beside a vacancy wasn't tried, and a large one may lie lower there. Nor was it tried on the sites of the Si3N4 or inside that, where it may lie lower. Relaxations ran to 0.015 eV/Å, looser than the program's default, on 6 k-points with a Gaussian smearing of 0.25 eV. Each energy is a single point on 42 k-points, at a smearing of 0.15 eV, with a search for lower electronic states, extrapolated to no smearing. In those the program solves a few k-points and interpolates to the rest, which isn't its default, and the search's trials take a coarser mesh. The other cells' meshes are about as dense. The other methods are such single points on r²SCAN's lowest structures, scaled to their own volume of CoSi2: PBEsol (480 eV, lengths × 0.9993) and RPBE (480 eV, lengths × 1.0144). Neighbours are an element's atoms up to 1.25 times as far as its nearest. A segregation energy is a form's energy less that of the guest's lowest form in the perfect crystal, so a negative one means that the interface binds it. Whether the guest would dissolve or precipitate isn't tested.", "known_errors": "In our tests on 6 cases at interfaces, twice the area moved the lowest segregation energy by 0.04 eV on average (8% of the mean size, and at most 0.11 eV), and the change in the work of separation by 0.07 eV on average (8% of the mean size, and at most 0.18 eV). Harder searches on other potentials found a form over 0.05 eV lower, in the bulk or at the interface, in none of 20 random cases, and on the faces in 4 of 20. None of those tests had a compound wire or SiO2. ", "lab_check": "Too few measurements could be compared to pass or fail our segregation energies at interfaces. Against the only one, a loosely measured enthalpy at Al's interface with Al₂O₃, r²SCAN bound the guest too weakly, by 57% of the measured size.", "clean_interface": {"method": "r²SCAN", "surface_cells_of_wire_and_partner": [4, 1], "angle_between_their_shortest_lattice_vectors_deg": 0.0, "wire_strain_percent": 0, "partner_principal_strains_percent": [-1.2, -1.2], "wire_thickness_A": 15.3, "partner_thickness_A": 11.9, "wire_atoms_in_a_full_layer": 12, "wire_atoms_added_at_the_interface": 0, "wires_outer_layers": [{"atoms": 12, "spacing_from_the_partners_first_layer_A": 2.38}], "pairs_across_the_interface": {"Co-N": {"shortest_A": 2.93}, "Co-Si": {"shortest_A": 2.3, "within_2.84_A": {"pairs_per_nm2": 6.1, "mean_A": 2.3}}, "Si-N": {"shortest_A": 1.77, "within_2.18_A": {"pairs_per_nm2": 8.2, "mean_A": 1.8}}, "Si-Si": {"shortest_A": 2.6, "within_2.66_A": {"pairs_per_nm2": 6.1, "mean_A": 2.6}}}, "a_layer_of_the_wire": "It has 3 planes, over which its values are means. The outermost plane is 1.64 Å from the partner's first layer.", "work_of_separation_J_m2": 3.08, "work_of_parting_one_layer_within_the_wire_J_m2": 3.13, "found_by": "learned potentials' searches over translations and the number of the wire's formula units, with the lowest forms relaxed in r²SCAN. The orientation and termination were chosen, and the interface was kept sharp."}, "doubts": ["Some of these results are doubtful; see the notes after them."], "in_the_perfect_crystal": [{"form": "off its site, with one Co site left empty 2.6 Å away", "r²SCAN": {"site_without_the_guest": {"neighbours": "8 Si at a mean 2.30 Å", "Voronoi_volume_A3": 10.6}, "guest_off_that_site_A": 2.65, "guest_to_neighbours_A": {"Si": [2.49, 2.49, 2.49, 2.49, 2.51, 2.51, 2.51, 2.51], "Co": [2.62, 2.63, 2.63, 2.64, 2.64]}, "guest_Voronoi_volume_A3": 11.5, "largest_move_of_the_host_A": 0.21, "guest_Bader_charge_e": 0.97}}], "at_the_interface": [{"form": "in place of Co, 1.7 Å from the plane (the roomiest site)", "such_places_per_nm2": 2.04, "r²SCAN": {"site_without_the_guest": {"neighbours": "7 Si at a mean 2.32 Å", "Voronoi_volume_A3": 12.5}, "guest_off_that_site_A": 0.5, "guest_to_neighbours_A": {"Si": [2.37, 2.46, 2.47, 2.47, 2.7, 2.7, 2.7], "Co": [3.24, 3.24, 3.25, 3.39, 3.39, 3.39]}, "guest_Voronoi_volume_A3": 16.2, "largest_move_of_the_host_A": 0.61, "guest_Bader_charge_e": 0.79, "segregation_energy_eV": -1.07}}, {"form": "off its site, 3.0 Å from the plane, with one Co site (the tightest) left empty 2.3 Å away", "such_places_per_nm2": 6.13, "r²SCAN": {"site_without_the_guest": {"neighbours": "8 Si at a mean 2.31 Å and 2 N at a mean 3.04 Å", "Voronoi_volume_A3": 10.7}, "guest_off_that_site_A": 2.26, "guest_to_neighbours_A": {"Si": [2.41, 2.43, 2.47, 2.52, 2.53, 2.53, 2.6, 2.62], "Co": [2.6, 2.71, 2.73, 2.75, 2.77]}, "guest_Voronoi_volume_A3": 12.2, "largest_move_of_the_host_A": 0.49, "guest_Bader_charge_e": 0.93, "segregation_energy_eV": -0.15}}], "lowest_form": {"segregation_energy_eV": {"r²SCAN": -1.07, "PBEsol": -0.86, "RPBE": -0.96}, "agreement": "The methods agree on the sign. In r²SCAN, PBEsol and RPBE the interface binds the guest. They span 0.21 eV, or 20% of the largest."}, "cohesion": {"method": "The cell is parted between its two materials by 13 Å of vacuum, with a dipole correction, and relaxed. The change in the work of separation is the guest's energy on the faces less that in its lowest form at the interface (Rice and Wang's measure), so a positive one strengthens it and a negative one embrittles it. This is ideal brittle parting, with no plasticity, and it matters only as far as the guest gathers there. r²SCAN relaxed 2 of the potential's forms on the faces. The two materials stay joined at the cell's second interface.", "lab_check": "This sort missed its lab check, of the sign of a guest's effect on adhesion. With the guest in the lowest form that counted on either face, r²SCAN (in some cases r²SCAN+rVV10) had the right sign in 12 of 13 cases where it lowers a measured adhesion, and in 6 of 11 where it raises one (3 of 11 before we found values on oxides' faces unsound, and stopped counting them). With the guest kept on the wire's face those were 9 of 13 and 9 of 11. Most of the measurements are loose, and a bare face can be far more reactive than a real one.", "doubts": ["Some of these results are doubtful; see the notes after them."], "with_the_guest_on_the_face_of_the_wire": {"form": "in place of Co, 0.2 Å beneath the outermost plane of the face of CoSi2", "r²SCAN": {"site_without_the_guest": {"neighbours": "7 Si at a mean 2.29 Å"}, "guest_off_that_site_A": 0.44, "guest_to_neighbours_A": {"Si": [2.56, 2.56, 2.56, 2.6, 2.6, 2.6, 2.66], "Co": [3.32, 3.33, 3.33, 4.13, 4.13, 4.13]}, "largest_move_of_the_host_A": 0.57, "guest_Bader_charge_e": 1.01, "change_in_work_function_eV": -0.4, "segregation_energy_eV": -1.16}, "change_in_work_of_separation_eV_per_guest": {"r²SCAN": -0.09, "PBEsol": -0.22, "RPBE": -0.12}, "at_this_coverage": {"r²SCAN": {"J_m2": -0.03, "percent_of_the_clean_work": -1.0}}, "agreement": "The methods agree on the sign. In r²SCAN, PBEsol and RPBE it lowers the work of this parting, which may not be the easiest. They span 0.13 eV, or 59% of the largest."}, "with_the_guest_on_the_face_of_the_other_material": "No form there counted, so there's no value, though that parting may be the easier one.", "notes_on_the_results": {"doubts": ["So its faces are metastable, and the value of a guest that disturbs them is unsure by up to about 0.8 eV."]}}, "structure": {"about": "The lowest form at the interface, relaxed in r²SCAN, in Å, from the guest outwards. The interface is normal to z.", "cell": [[7.517, 0.0, 0.0], [-3.759, 6.51, 0.0], [3.759, -2.17, 27.273]], "atoms": "Ta 0.00 0.00 0.00; Si 0.00 0.00 -2.37; Si 2.28 0.91 -0.18; Si -1.93 1.52 -0.18; Si -0.36 -2.43 -0.18; Si 2.11 -0.83 1.46; Si -0.34 2.25 1.46; Si -1.78 -1.41 1.46; Co 1.94 0.98 -2.41; Co -1.82 1.18 -2.41; Co -0.12 -2.17 -2.41; Co 1.65 2.87 0.72; Co 1.66 -2.87 0.72; Co -3.31 0.00 0.72; N 2.38 -0.26 3.09; N -0.97 2.20 3.09; N -1.42 -1.94 3.09; Si 1.77 3.14 -1.70; Si -3.61 -0.04 -1.70; Si 1.84 -3.11 -1.70; Si 0.04 2.25 -3.31; Si 1.92 -1.17 -3.32; Si -1.97 -1.09 -3.32; Si 3.76 -2.17 -0.07; N -0.01 0.00 4.47; Si -3.76 2.17 1.20; Si 2.07 2.88 2.98; Si 1.45 -3.24 2.98; Si -3.54 0.36 2.98; Si 1.55 -0.68 4.51; Si -0.19 1.69 4.51; Si -1.37 -1.01 4.51; Co 3.76 -2.17 -2.43; Si 1.89 1.07 -4.78; Si -1.89 1.10 -4.78; Si -0.02 -2.19 -4.78; N 1.37 2.38 4.49; N 1.38 -2.38 4.49; N -2.76 -0.01 4.49; N -3.76 2.17 3.02; Si -3.76 2.17 -3.24; Co 0.01 2.16 -5.55; Co 1.86 -1.10 -5.55; Co -1.89 -1.08 -5.55; Si -0.01 -0.01 -6.32; N 2.38 -0.23 5.96; N -1.00 2.18 5.96; N -1.40 -1.96 5.96; Si 3.75 -2.18 -4.81; Si 1.37 -3.32 5.94; Co -3.77 2.16 -5.51; Si 3.95 0.47 5.94; N -3.76 2.17 5.91; Si -1.89 3.24 -6.32; Si -3.77 0.00 -6.32; N -0.01 0.00 7.40; Si 1.57 -0.67 7.41; Si -0.21 1.70 7.41; Si -1.38 -1.03 7.41; N 1.36 2.40 7.39; N 1.39 -2.39 7.39; N -2.77 -0.02 7.40; Si -0.03 2.16 -7.84; Si 1.88 -1.07 -7.84; Si -1.87 -1.11 -7.84; Co -0.01 -0.01 -8.62; Si -3.77 2.16 -7.83; Si -5.64 3.25 -6.32; Si 5.94 -3.67 5.94; N 2.38 -0.23 8.87; N -1.00 2.18 8.87; N -1.40 -1.96 8.87; Co -3.72 0.00 -8.61; Co -1.92 3.28 -8.61; Si 1.37 -3.32 8.85; Si 1.88 1.03 -9.37; Si -1.85 1.11 -9.37; Si -0.06 -2.16 -9.37; Si 3.95 0.46 8.85; N -3.77 2.17 8.84; Si 3.75 -2.18 -9.28; N -0.01 0.00 10.33; Si 1.56 -0.69 10.33; Si -0.20 1.70 10.33; Si -1.39 -1.02 10.33; N 1.37 2.41 10.31; N 1.39 -2.40 10.31; N -2.78 -0.02 10.31; Co -5.66 3.20 -8.61; Si -0.01 0.00 -10.96; Si 5.94 -3.67 8.85; Si -3.60 0.00 -10.86; Si -1.98 3.40 -10.86; Co 1.99 0.84 -11.71; Co -1.74 1.30 -11.71; Co -0.28 -2.16 -11.71; N 2.35 -0.24 11.79; N -0.98 2.16 11.79; N -1.40 -1.93 11.79; Si 1.38 -3.36 11.74; Co 3.75 -2.17 -11.54; Si 3.91 0.47 11.74; N -3.77 2.17 11.75; Si 0.19 2.17 -12.47; Si 1.77 -1.26 -12.47; Si -1.99 -0.92 -12.47; Si -5.73 3.10 -10.86; Si -3.77 2.17 -12.11; N -0.01 0.00 13.30; Si 1.64 -0.77 13.30; Si -0.17 1.81 13.30; Si -1.50 -1.05 13.30; N 1.41 -2.47 13.18; Si 5.96 -3.63 11.74; N 4.67 0.00 13.18; N 5.17 -4.06 13.18"}, "notes_on_the_results": {"doubts": ["This cell is only 7.5 Å wide, so its energies depend on the coverage. "]}, "run_times": ["relaxations with the learned potential PET-MAD, which propose the guest's sites, 3 runs (96 to 116 atoms): 90 to 131 s each on 16 vCPUs (AMD EPYC, Intel Xeon).", "r²SCAN relaxation, 15 runs (96 to 116 atoms): 70 to 255 s each on 8 vCPUs (AMD EPYC, AMD EPYC 9755, Intel Xeon).", "r²SCAN single point, with a search for lower electronic states, in the DFT code, 5 runs (96 to 116 atoms): 477 to 1,032 s each on 8 vCPUs (AMD EPYC, AMD EPYC 9755).", "PBEsol stresses of the perfect crystal, for its lattice, in the DFT code (3 atoms): 6 s on 16 vCPUs (AMD EPYC).", "PBEsol single point, with a search for lower electronic states, in the DFT code, 5 runs (96 to 116 atoms): 275 to 527 s each on 8 vCPUs (AMD EPYC, Intel Xeon).", "RPBE stresses of the perfect crystal, for its lattice, in the DFT code (3 atoms): 6 s on 16 vCPUs (AMD EPYC).", "RPBE single point, with a search for lower electronic states, in the DFT code, 5 runs (96 to 116 atoms): 215 to 746 s each on 8 vCPUs (AMD EPYC, AMD EPYC 9755, Intel Xeon).", "r²SCAN single point, with a search for lower electronic states, in the DFT code (116 atoms): 40 s on one H200.", "r²SCAN single point, with a search for lower electronic states, in the DFT code (116 atoms): 700 s on 16 vCPUs (AMD EPYC 9755).", "PBEsol single point, with a search for lower electronic states, in the DFT code (116 atoms): 23 s on one H200.", "RPBE single point, with a search for lower electronic states, in the DFT code (116 atoms): 22 s on one H200."]}